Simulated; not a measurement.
{"formula": "BaY2O4", "space_group": "Pnma", "property": "band gap under pressure", "method": {"name": "r²SCAN, from cells of slightly less and more volume with the shape and atoms relaxed, at 0 K", "program": "dft", "known_error": "In our tests of r²SCAN on nine mostly stiff crystals without moments, the gap's dE/d ln V was on average 1.0 eV from the measured one and its dE/dP 7 meV per GPa, though a soft crystal's error per GPa can be many times that."}, "notes": ["The remaining notes are on the crystal's structure and ground state.", "The gap in r²SCAN is typically 20 to 30% too narrow, by our tests."], "caution": "Some of these results are doubtful; see the notes after them.", "structure": {"cell": {"a": 10.412, "b": 3.455, "c": 12.126}, "sites": [["Ba", "4c", 0.2468, 0.25, 0.149], ["Y", "4c", 0.0736, 0.25, 0.3888], ["Y", "4c", 0.078, 0.25, 0.8911], ["O", "4c", 0.0709, 0.25, 0.5742], ["O", "4c", 0.2906, 0.25, 0.8406], ["O", "4c", 0.384, 0.25, 0.5183], ["O", "4c", 0.4814, 0.25, 0.283]], "relaxed_in": "r²SCAN", "starting_structure": "a calculated one from the Materials Project"}, "values": {"gap_slope_with_pressure_meV_per_GPa": 4.2, "gap_slope_with_log_volume_eV": -0.52, "least_direct_gap_slope_with_log_volume_eV": -0.52, "hydrostatic_bulk_modulus_GPa": 124}, "ground_state": {"method": "r²SCAN", "program": "dft", "energy_above_hull_meV_per_atom": 0, "band_gap_eV": 3.86, "magnetic_order": "none"}, "notes_on_the_results": {"notes": ["With 2% less and more volume (steps of 0.02 in ln V), and the shape and atoms relaxed, the pressure changes by +2.57 and −2.37 GPa, which is a bulk modulus of 124 GPa. Each 1% of volume changes a by 0.41%, b by 0.26% and c by 0.33%.", "The r²SCAN gap changes by +9 meV when squeezed and by −12 meV when stretched, so dE/d ln V is −0.52 eV and dE/dP is 4.2 meV per GPa.", "The gap stays direct, so the least direct gap has nearly the same slope.", "A slope of under 1 eV in the volume is within the method's error, so even its sign is unsure.", "The remaining notes are on the crystal's structure and ground state.", "Learned potentials relaxed some other structures of this formula and put them higher, and DFT didn't calculate them, so one may still be lower."]}, "run_times": {"this_property": ["r²SCAN relaxation in a fixed cell, 6 runs (28 atoms, 108 k-points): from 14 s (1 step) to 2.4 min (8 steps) on 16 vCPUs, summing to 6.1 min.", "r²SCAN single point with band energies, 3 runs (28 atoms, 24 k-points, bands at 36 k-points): 8 to 10 s each on 16 vCPUs (AMD EPYC), summing to 26 s.", "Together these used 1.8 vCPU-hours."]}}